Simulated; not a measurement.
{"material": "amorphous SiO₂/largely crystalline HfO₂ with an oxide layer of 75% Ra and 25% Ta", "family": "dipole layers between amorphous silica and largely crystalline hafnia", "design": {"dopant": "Ra", "codopant": "Ta", "share": 25}, "added_cations_1e14_per_cm2": {"Ra": 5.44, "Ta": 1.81}, "method": "Learned potentials made this structure. NEP89 quenched the two films, and PET-MAD relaxed them, and then, with every mass set to 25 u, melted the middle of the stack at 5000 K, held it at 3200 K for 4.5 ps, cooled it to 1400 K in 9 ps and then to 100 K, and relaxed it. r²SCAN at 500 eV (PAW, Γ point, dipole correction) then relaxed it for up to 12 steps, towards 0.12 eV/Å. Atoms tagged 0 stayed where the potentials put them, and those tagged 2 moved as one body. The undoped stacks' and crystalline oxides' values were calculated beforehand in the DFT code, with the same PAW files. A threshold shift is the vacuum step of a blank, which is the same stack with a layer of HfO₂, less this stack's.", "check_against_measurements": "This method missed its check: for six elements, differences between mean shifts were 0.32 V off, where 0.25 was allowed and predicting no change gives 0.44. That supports a large change's direction, and not its size. The other quantities are unchecked. No measured shift was compared for Ra.", "limits": "There is no silicon channel, gate metal or fixed charge, and the layer was put at the interface by hand. The potentials have no explicit long-range electrostatics. PET-MAD's energies favour large dipoles more than r²SCAN's do, so it probably exaggerates differences between layers. The slab's free faces can set its gap. The melt's height is fixed by an assumed volume for each oxide, which the added thickness mostly repeats.", "note": "This is one small glass. Its step scatters from glass to glass by 0.6 to 1.2 V, depending on the layer, so only the mean of many is a prediction. A state's shares are as the DFT code divides it among the atoms, and another division would give other shares.", "zero_of_the_shifts": "The blank only adds HfO₂ to HfO₂, which should shift nothing, yet its vacuum step lies 0.26 ± 0.05 V from that of the stack with no layer, for an unknown cause. So the zero of these shifts is unsure by about that much, and those from the blank were mostly more negative than the measured ones.", "threshold_shift_of_all_cells_V": {"mean": -0.951, "standard_error": 0.089, "cells": 128, "mean_from_the_stack_with_no_layer": -0.686}, "r2SCAN": {"vacuum_step_hafnia_less_silica_eV": -0.681, "slab_gap_eV": 4.087, "highest_filled_state_shares": {"O": 0.94, "Si": 0.03, "Hf": 0.0, "Ra": 0.03, "Ta": 0.0}, "lowest_empty_state_shares": {"O": 0.59, "Si": 0.06, "Hf": 0.17, "Ra": 0.14, "Ta": 0.05}, "threshold_shift_V": -0.912, "largest_force_left_eV_per_angstrom": 0.109, "dopants": {"Ra": {"effective_coordination_number": 5.6, "oxygen_bond_angstrom": 2.771, "share_of_its_oxygens_on_Si": 0.37, "share_of_its_oxygens_on_Hf": 0.52}, "Ta": {"effective_coordination_number": 4.6, "oxygen_bond_angstrom": 1.92, "share_of_its_oxygens_on_Si": 0.11, "share_of_its_oxygens_on_Hf": 0.56}}, "Si_O_Si_bridges": 45, "oxygens_on_one_Si": 6, "O_O_bonds": 0}, "structure_from_the_learned_potentials": {"cell_angstrom": [10.5, 10.5, 30.0], "elements": "O O O Si O O Si O O Si Si Si O O Si Si O Si O Si O Si Si Si O O Si O Si O O O Si Si O O Si O O Si O O Si O O O O O O O O O O Si O Si Si O O Si O O O O O O O O Si O O O O O O O Hf Hf Hf Hf Hf Hf O Hf O Hf O O O O Hf O Hf O O O Hf O O Hf O O O O O O Hf Hf O O O O Hf Hf O O O O O O O O O O Hf O O O O O Hf Hf Hf Hf O Hf O Hf O O O O O Hf Ra O Ra O O O O Ta O O O Ra O Ra O Ta Ra O Ra", "tags": "1001000010000011101111011111001000101000010000101111001100011000011101012112222121111112122211222211221111112121212121112122212122112222121212211111111111111111111", "positions_angstrom": [[2.458, 9.194, 14.582], [1.394, 6.51, 7.504], [8.62, 4.161, 5.246], [1.536, 4.008, 10.93], [8.257, 10.079, 8.786], [5.277, 7.773, 5.718], [3.845, 8.242, 6.286], [9.301, 0.424, 6.684], [4.7, 8.284, 10.248], [4.896, 7.31, 8.996], [1.675, 0.043, 8.872], [8.517, 4.153, 8.374], [9.757, 8.275, 7.418], [2.667, 0.768, 7.835], [8.208, 9.878, 10.399], [7.152, 2.244, 11.045], [5.8, 2.035, 11.964], [6.628, 7.547, 6.572], [4.46, 5.762, 9.517], [1.867, 1.062, 11.809], [5.162, 9.974, 12.293], [9.374, 8.212, 12.503], [4.367, 3.67, 6.289], [5.632, 8.584, 11.543], [9.476, 9.281, 11.223], [3.0, 4.581, 11.501], [9.694, 5.923, 10.513], [2.066, 4.179, 9.362], [2.022, 5.938, 6.121], [6.277, 7.185, 8.139], [7.04, 8.85, 10.804], [3.202, 4.806, 6.154], [3.911, 0.792, 6.824], [8.727, 9.536, 7.335], [6.604, 2.438, 9.52], [3.847, 7.892, 7.89], [1.013, 9.568, 14.073], [3.892, 2.138, 5.866], [4.679, 3.568, 7.878], [0.535, 7.675, 8.224], [0.061, 2.708, 6.415], [7.97, 3.324, 11.836], [7.195, 4.681, 5.917], [7.486, 8.92, 6.504], [1.434, 8.998, 8.468], [0.747, 5.16, 5.404], [0.346, 8.291, 13.214], [3.81, 9.864, 6.043], [10.455, 7.006, 9.589], [7.939, 0.815, 11.087], [5.558, 7.452, 12.638], [3.3, 1.333, 12.529], [7.202, 4.192, 7.454], [10.064, 4.243, 6.066], [9.047, 6.73, 11.791], [3.61, 4.422, 9.937], [5.148, 2.332, 8.807], [7.341, 6.294, 5.855], [0.371, 0.977, 8.671], [4.842, 1.002, 12.691], [2.096, 0.196, 10.444], [2.702, 7.331, 5.532], [9.688, 4.899, 7.517], [8.979, 2.593, 8.491], [5.714, 4.137, 5.439], [0.235, 4.892, 11.195], [4.185, 2.851, 10.031], [8.519, 5.074, 9.731], [9.943, 1.676, 7.539], [1.212, 2.507, 11.457], [5.21, 1.019, 7.82], [0.957, 0.353, 12.954], [10.0, 0.812, 24.754], [0.851, 9.508, 18.985], [6.337, 1.816, 20.264], [1.25, 3.206, 22.738], [3.003, 4.623, 23.219], [1.25, 1.96, 24.326], [8.256, 7.205, 24.329], [8.083, 3.588, 17.227], [6.502, 4.624, 23.218], [8.057, 2.771, 20.66], [5.319, 1.155, 14.273], [8.091, 8.46, 20.698], [3.066, 7.193, 20.781], [1.408, 8.451, 20.635], [8.359, 9.61, 18.985], [8.262, 8.454, 22.746], [0.994, 6.814, 19.446], [1.252, 5.733, 22.939], [10.003, 9.869, 23.232], [1.254, 8.455, 22.746], [1.27, 2.931, 20.508], [9.638, 4.971, 17.344], [10.006, 8.501, 24.708], [3.002, 8.503, 24.702], [8.252, 1.958, 24.324], [3.0, 3.256, 24.694], [8.524, 6.807, 19.514], [10.043, 5.426, 19.273], [10.001, 3.254, 24.699], [4.751, 0.485, 22.935], [9.971, 9.434, 21.085], [6.346, 3.492, 16.056], [6.537, 9.654, 21.14], [3.06, 1.933, 20.3], [4.838, 8.36, 20.579], [6.578, 5.695, 19.608], [4.754, 5.737, 22.931], [9.132, 2.794, 15.803], [6.499, 3.254, 24.69], [1.395, 4.313, 19.013], [3.0, 9.871, 23.228], [6.733, 0.214, 18.285], [3.007, 6.06, 24.747], [8.175, 4.188, 19.28], [8.254, 0.481, 22.94], [10.122, 4.385, 21.026], [5.261, 9.476, 18.888], [3.031, 9.638, 21.004], [3.001, 0.815, 24.75], [0.825, 1.765, 18.747], [1.249, 0.483, 22.941], [4.749, 3.211, 22.735], [6.501, 9.872, 23.227], [6.471, 4.306, 21.126], [6.503, 6.061, 24.746], [5.408, 6.257, 15.394], [8.257, 3.206, 22.738], [8.254, 5.734, 22.935], [9.958, 0.42, 19.355], [4.699, 2.996, 20.608], [4.75, 1.961, 24.32], [4.755, 7.207, 24.325], [10.002, 6.059, 24.751], [10.003, 4.62, 23.223], [8.345, 1.739, 18.484], [1.253, 7.206, 24.33], [3.008, 4.394, 21.059], [6.504, 8.503, 24.699], [6.515, 7.156, 21.006], [4.753, 8.459, 22.743], [6.499, 0.814, 24.748], [3.017, 5.712, 19.419], [8.554, 1.016, 14.062], [6.79, 5.454, 17.555], [4.834, 8.709, 14.936], [4.778, 4.264, 19.003], [4.888, 6.782, 19.17], [3.303, 5.824, 17.351], [3.932, 3.855, 15.726], [4.765, 2.139, 15.855], [5.309, 1.533, 17.537], [7.099, 10.06, 16.496], [8.27, 8.491, 13.636], [8.936, 8.125, 16.326], [10.451, 10.019, 15.226], [1.138, 3.284, 16.415], [9.862, 1.751, 20.855], [4.985, 5.17, 16.776], [2.994, 0.136, 18.262], [3.09, 1.417, 15.991], [6.72, 5.208, 13.163]]}, "structure_after_r2SCAN": {"cell_angstrom": [10.5, 10.5, 30.0], "elements": "O O O Si O O Si O O Si Si Si O O Si Si O Si O Si O Si Si Si O O Si O Si O O O Si Si O O Si O O Si O O Si O O O O O O O O O O Si O Si Si O O Si O O O O O O O O Si O O O O O O O Hf Hf Hf Hf Hf Hf O Hf O Hf O O O O Hf O Hf O O O Hf O O Hf O O O O O O Hf Hf O O O O Hf Hf O O O O O O O O O O Hf O O O O O Hf Hf Hf Hf O Hf O Hf O O O O O Hf Ra O Ra O O O O Ta O O O Ra O Ra O Ta Ra O Ra", "tags": "1001000010000011101111011111001000101000010000101111001100011000011101012112222121111112122211222211221111112121212121112122212122112222121212211111111111111111111", "positions_angstrom": [[2.528, 9.21, 14.566], [1.394, 6.51, 7.504], [8.62, 4.161, 5.246], [1.524, 3.947, 10.858], [8.257, 10.079, 8.786], [5.277, 7.773, 5.718], [3.845, 8.242, 6.286], [9.301, 0.424, 6.684], [4.682, 8.293, 10.22], [4.896, 7.31, 8.996], [1.675, 0.043, 8.872], [8.517, 4.153, 8.374], [9.757, 8.275, 7.418], [2.667, 0.768, 7.835], [8.216, 9.846, 10.396], [7.173, 2.224, 11.022], [5.799, 2.03, 11.885], [6.628, 7.547, 6.572], [4.438, 5.759, 9.484], [1.892, 1.02, 11.798], [5.181, 9.953, 12.192], [9.442, 8.179, 12.475], [4.367, 3.67, 6.289], [5.651, 8.552, 11.495], [9.496, 9.242, 11.188], [2.942, 4.578, 11.448], [9.704, 5.899, 10.486], [2.072, 4.125, 9.293], [2.022, 5.938, 6.121], [6.277, 7.185, 8.139], [7.054, 8.792, 10.731], [3.202, 4.806, 6.154], [3.911, 0.792, 6.824], [8.727, 9.536, 7.335], [6.615, 2.434, 9.492], [3.847, 7.892, 7.89], [1.07, 9.51, 14.044], [3.892, 2.138, 5.866], [4.679, 3.568, 7.878], [0.535, 7.675, 8.224], [0.061, 2.708, 6.415], [8.01, 3.303, 11.78], [7.195, 4.681, 5.917], [7.486, 8.92, 6.504], [1.434, 8.998, 8.468], [0.747, 5.16, 5.404], [0.428, 8.234, 13.146], [3.81, 9.864, 6.043], [10.473, 6.984, 9.575], [7.923, 0.773, 11.083], [5.608, 7.401, 12.552], [3.335, 1.318, 12.472], [7.202, 4.192, 7.454], [10.064, 4.243, 6.066], [9.116, 6.688, 11.784], [3.595, 4.419, 9.914], [5.148, 2.332, 8.807], [7.341, 6.294, 5.855], [0.371, 0.977, 8.671], [4.879, 0.972, 12.617], [2.119, 0.165, 10.424], [2.702, 7.331, 5.532], [9.688, 4.899, 7.517], [8.979, 2.593, 8.491], [5.714, 4.137, 5.439], [0.214, 4.813, 11.113], [4.186, 2.856, 10.023], [8.5, 5.098, 9.705], [9.943, 1.676, 7.539], [1.227, 2.46, 11.421], [5.21, 1.019, 7.82], [0.986, 0.286, 12.91], [10.084, 0.719, 24.423], [0.837, 9.414, 18.649], [6.443, 1.762, 19.947], [1.335, 3.112, 22.407], [3.088, 4.53, 22.889], [1.335, 1.867, 23.995], [8.341, 7.112, 23.998], [8.238, 3.612, 16.944], [6.587, 4.531, 22.888], [8.178, 2.724, 20.333], [5.404, 1.078, 14.168], [8.176, 8.43, 20.373], [3.17, 7.165, 20.425], [1.484, 8.424, 20.303], [8.372, 9.598, 18.69], [8.346, 8.361, 22.416], [1.111, 6.754, 19.171], [1.337, 5.64, 22.608], [10.088, 9.776, 22.901], [1.339, 8.361, 22.415], [1.365, 2.829, 20.148], [9.74, 5.087, 17.062], [10.091, 8.408, 24.378], [3.086, 8.41, 24.371], [8.336, 1.865, 23.993], [3.085, 3.162, 24.364], [8.654, 6.778, 19.259], [10.159, 5.386, 18.992], [10.086, 3.161, 24.369], [4.836, 0.391, 22.605], [10.049, 9.386, 20.779], [6.444, 3.479, 15.92], [6.604, 9.616, 20.809], [3.148, 1.869, 19.961], [4.903, 8.326, 20.216], [6.702, 5.655, 19.323], [4.838, 5.644, 22.6], [9.287, 2.912, 15.516], [6.584, 3.161, 24.359], [1.479, 4.262, 18.71], [3.085, 9.778, 22.898], [6.712, 0.254, 18.087], [3.091, 5.967, 24.417], [8.312, 4.174, 18.997], [8.339, 0.388, 22.609], [10.2, 4.286, 20.727], [5.259, 9.447, 18.556], [3.09, 9.589, 20.68], [3.086, 0.721, 24.42], [0.89, 1.715, 18.441], [1.334, 0.389, 22.61], [4.834, 3.118, 22.405], [6.586, 9.779, 22.897], [6.565, 4.234, 20.807], [6.588, 5.968, 24.416], [5.544, 6.304, 15.262], [8.342, 3.112, 22.407], [8.339, 5.641, 22.605], [10.01, 0.392, 19.021], [4.777, 2.921, 20.252], [4.835, 1.867, 23.989], [4.84, 7.114, 23.995], [10.087, 5.966, 24.421], [10.088, 4.527, 22.893], [8.428, 1.736, 18.21], [1.338, 7.113, 24.0], [3.127, 4.33, 20.738], [6.589, 8.41, 24.369], [6.586, 7.134, 20.67], [4.838, 8.366, 22.413], [6.584, 0.721, 24.418], [3.088, 5.657, 19.111], [8.611, 0.91, 14.024], [6.951, 5.476, 17.298], [4.992, 8.749, 14.857], [4.902, 4.216, 18.674], [4.999, 6.712, 18.814], [3.325, 5.754, 17.075], [4.114, 3.929, 15.395], [4.832, 2.168, 15.657], [5.232, 1.532, 17.365], [7.103, 10.186, 16.283], [8.323, 8.43, 13.584], [8.968, 8.075, 16.327], [10.492, 9.898, 15.184], [1.366, 3.67, 15.981], [9.95, 1.662, 20.566], [5.093, 5.16, 16.576], [2.91, 0.037, 17.721], [3.104, 1.607, 15.683], [6.953, 5.289, 13.147]]}, "run_times": ["melt and quench of 2 cells with the learned potential PET-MAD, 64 runs (163 atoms): 2,093 to 5,482 s each on 4 vCPUs (AMD EPYC, Intel Xeon).", "r²SCAN relaxation, 128 runs (163 atoms): 359 to 2,235 s each on 16 vCPUs (AMD EPYC, Intel Xeon).", "HSE06 single point, 4 runs (163 atoms): 521 to 1,198 s each on 16 vCPUs (AMD EPYC, Intel Xeon)."]}